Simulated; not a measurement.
{"formula": "Na2AuBi", "space_group": "Cmcm", "property": "refractive index and optical absorption", "method": {"name": "r²SCAN+rVV10 by independent particles, moved to HSE06's gap, without excitons, local fields, phonons or spin–orbit coupling", "program": "dft", "known_error": "In our test on PbTe, whose gap spin–orbit coupling nearly closes, this method falsely made it a solar cell of 28% efficiency."}, "notes": ["If p, d or f levels of Au and Bi form a band edge, spin–orbit coupling mixes them, which can brighten a weak or forbidden transition, though not one that parity forbids, and can shrink the spread between polarisations.", "The onsets share the error of HSE06's gap. In our tests on 56 compounds of Tl, Pb or Bi, HSE06 without spin–orbit coupling missed the measured gap by 0.5 eV on average, and was usually too wide.", "Coordinates of k are in the reciprocal axes of the conventional cell.", "The remaining notes are on the crystal's structure and ground state.", "The ground state's two gaps alone don't show whether spin–orbit coupling has inverted the bands.", "Without spin–orbit coupling, the gap in r²SCAN+rVV10 of a compound of Pb, Bi or Po can be far wider than the real one, as it is in PbTe and Bi₂Te₃.", "With spin–orbit coupling a gap in r²SCAN+rVV10 is usually too narrow, unless the bands are inverted, so it needn't be nearer the real one than the gap without."], "caution": "Some of these results are doubtful; see the notes after them.", "values": {"refractive_index_at_long_wavelengths": 4.32, "electronic_permittivity": 18.6, "refractive_index_at_589_nm": 3.25, "refractive_index_at_589_nm_by_polarisation": {"along a": 3.82, "along b": 3.73, "along c": 2.69}, "birefringence_at_long_wavelengths": 2.142, "birefringence_at_589_nm": 1.137, "abbe_number": null, "onset_of_direct_absorption_at_1_per_μm_eV": 0.82, "onset_above_band_gap_eV": 0.18, "onset_of_direct_absorption_at_10_per_μm_eV": 0.97, "direct_absorption_at_589_nm_per_μm": 51, "efficiency_of_an_ideal_solar_cell_0.5_μm_thick_by_direct_absorption_percent": 19.2}, "structure": {"cell": {"a": 9.35, "b": 7.644, "c": 5.822}, "sites": [["Na", "8g", 0.1798, 0.3265, 0.25], ["Au", "4a", 0, 0, 0], ["Bi", "4c", 0, 0.6913, 0.25]], "relaxed_in": "r²SCAN+rVV10", "starting_structure": "a calculated one from the Materials Project"}, "ground_state": {"method": "r²SCAN+rVV10", "program": "dft", "energy_above_hull_meV_per_atom": 0, "magnetic_order": "none"}, "notes_on_the_results": {"notes": ["Spin–orbit coupling takes much of HSE06's gap, so this spectrum, which lacks it, may be far from the real one.", "Every transition is moved up by 0.12 eV, which makes the least direct gap 0.69 eV, as in HSE06. The band gap in HSE06 is 0.65 eV, and without phonons nothing is absorbed between the two.", "The transition across r²SCAN+rVV10's least direct gap, at the zone-boundary point k = (1, 0, 0), is weak: its Kane energy 2|p|²/m is 0.86 eV, as a mean over polarisations (2.6 along a, 0.00 along b and 0.00 along c). The first transition at that point whose mean Kane energy is 1 eV or more lies 0.54 eV higher.", "Some polarisation reaches 1 per μm at 0.70 eV, and at 1.20 eV all of them do, a spread of 0.51 eV. By axis, it is first reached at 0.70 eV along a, 1.20 eV along b and 0.82 eV along c.", "Up to 8 eV, the mean ε₂, smoothed, has a peak of 24 at 1.7 eV.", "Light of 589 nm lies above the direct gap, so the index there is the real part of a complex one, which we haven't tested and which can change fast with the wavelength. The mean index doesn't rise from 656 nm to 486, where it is 3.53 and 3.04, so it has no Abbe number.", "Sunlight (AM1.5G) offers 61.1 mA/cm² above the band gap of 0.65 eV, of which a film 500 nm thick on a mirror, with no reflection at its front, absorbs 55.9. With only the radiative loss of a perfect absorber with that gap, a film's efficiency would be 19.2%.", "Spin–orbit coupling, which is left out, narrows the least direct gap by 0.28 eV, and may move the onsets by as much. A solar cell's efficiency could be far from this one.", "Spin–orbit coupling may invert these bands, which would make this spectrum's edge false.", "The remaining notes are on the crystal's structure and ground state.", "Learned potentials relaxed some other structures of this formula and put them higher, and DFT didn't calculate them, so one may still be lower."]}, "run_times": {"this_property": ["HSE06 single point with band energies (8 atoms, 105 k-points, bands at 10 k-points): 29 s on 16 vCPUs (AMD EPYC).", "r²SCAN+rVV10 single point with independent-particle optics, 2 runs (8 atoms, 150 k-points): 21 s (1 k-point for the optics, 13 empty bands) and 11 min (39 empty bands) on 4 vCPUs (AMD EPYC).", "Together these used 52 vCPU-minutes."]}}